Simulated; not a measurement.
{"formula": "W3CrB4", "space_group": "Imm2", "property": "magnetic moments under pressure", "method": {"name": "r²SCAN, from cells of slightly less and more volume with the shape and atoms relaxed, at 0 K", "program": "dft", "known_error": "In our tests of r²SCAN on three strongly magnetic metals, the net moment's fall with pressure was within 12% of the measured one in two of them, but three times too small in YFe₂, and in 29 crystals whose d ln m/d ln V was 1 or more, another meta-GGA found no magnetic order in half, and typically differed by a factor of two in the rest."}, "notes": ["The values leave out spin–orbit coupling.", "The remaining notes are on the crystal's structure and ground state.", "r²SCAN can give a metal moments that are too large, or that the real one lacks, and can choose the wrong order."], "values": {"log_moment_slope_with_log_volume": 2.79, "hydrostatic_bulk_modulus_GPa": 325}, "structure": {"cell": {"a": 3.116, "b": 3.089, "c": 16.568}, "sites": [["W", "2a", 0, 0, 0], ["W", "2a", 0, 0, 0.3934], ["W", "2b", 0, 0.5, 0.6484], ["Cr", "2b", 0, 0.5, 0.2531], ["B", "2a", 0, 0, 0.544], ["B", "2a", 0, 0, 0.8489], ["B", "2b", 0, 0.5, 0.1081], ["B", "2b", 0, 0.5, 0.788]], "relaxed_in": "r²SCAN", "starting_structure": "a calculated one from the Open Quantum Materials Database"}, "ground_state": {"method": "r²SCAN", "program": "dft", "energy_above_hull_meV_per_atom": 0, "magnetic_order": "antiferromagnetic"}, "notes_on_the_results": {"notes": ["With 2% less and more volume (steps of 0.02 in ln V), and the shape and atoms relaxed, in the same magnetic order, the pressure changes by +6.77 and −6.21 GPa, which is a bulk modulus of 325 GPa. Each 1% of volume changes a by 0.34%, b by 0.34% and c by 0.31%.", "The integral of the spin density's size, which is 0.28 μB per atom, changes by −5.52% when squeezed and by +5.62% when stretched, so d ln m/d ln V is 2.79."]}, "run_times": {"this_property": ["r²SCAN relaxation in a fixed cell, 7 runs (16 atoms, 576 k-points, spin-polarised): from 25 s (2 steps) to 1.8 min (3 steps) on 16 vCPUs, summing to 6.0 min."]}}